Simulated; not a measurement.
{"formula": "Co5RuAl6", "space_group": "Cmmm", "property": "electric field gradients and quadrupole couplings", "method": {"name": "r²SCAN", "program": "dft", "known_error": "In our tests on 74 crystals, none a known magnet or with a U, 83 quadrupole couplings lay typically 10% from the measured ones, but small ones can be far off, and in four salts with nearly degenerate d orbitals Fe's Mössbauer splittings were mostly 1.6 to 3 times too large."}, "notes": ["The gradients are for atoms at rest. Vzz is the tensor's principal value of largest size. A coupling is the size of eQVzz/h, for the isotope's tabulated quadrupole moment Q (Stone, IAEA, INDC(NDS)-0833, 2021). A site's number counts its element's sites in the structure's order.", "The gradients are those of the magnetic state, whose order, uneven filling of the orbitals or slight distortion can give a site a gradient or an asymmetry that the structure's symmetry forbids. Where it makes a site's atoms differ, the largest is given. An NQR line leaves out the hyperfine field of that order, which would split it."], "caution": "Some of these results are doubtful; see the notes after them.", "structure": {"cell": {"a": 4.027, "b": 12.085, "c": 5.762}, "sites": [["Co", "2a", 0, 0, 0], ["Co", "4i", 0, 0.3324, 0], ["Co", "4j", 0, 0.331, 0.5], ["Ru", "2d", 0, 0, 0.5], ["Al", "4l", 0, 0.5, 0.2453], ["Al", "8n", 0, 0.1685, 0.249]], "relaxed_in": "r²SCAN", "starting_structure": "a calculated one from the Alexandria database"}, "values": {"sites": {"Co1": {"Vzz_1e21_V_per_m2": -1.78, "asymmetry": 0.06, "isotope": "59Co", "quadrupole_coupling_size_MHz": 18.1, "highest_NQR_line_MHz": 3.87}, "Co2": {"Vzz_1e21_V_per_m2": -0.56, "asymmetry": 0.08, "isotope": "59Co", "quadrupole_coupling_size_MHz": 5.68, "highest_NQR_line_MHz": 1.22}, "Co3": {"Vzz_1e21_V_per_m2": 1.39, "asymmetry": 0.08, "isotope": "59Co", "quadrupole_coupling_size_MHz": 14.1, "highest_NQR_line_MHz": 3.02}, "Ru": {"Vzz_1e21_V_per_m2": -1.11, "asymmetry": 0.51, "isotope": "101Ru", "quadrupole_coupling_size_MHz": 12.4, "highest_NQR_line_MHz": 3.55}, "Al1": {"Vzz_1e21_V_per_m2": 0.72, "asymmetry": 0.83, "Vzz_axis": "along b", "isotope": "27Al", "quadrupole_coupling_size_MHz": 2.57, "highest_NQR_line_MHz": 0.698}, "Al2": {"Vzz_1e21_V_per_m2": -0.53, "asymmetry": 0.44, "Vzz_axis": "along its bonds to Co and Ru", "isotope": "27Al", "quadrupole_coupling_size_MHz": 1.89, "highest_NQR_line_MHz": 0.547}}}, "ground_state": {"method": "r²SCAN", "program": "dft", "energy_above_hull_meV_per_atom": 0, "magnetic_order": "antiferromagnetic", "kind_of_order_is_decided_in_this_method": false}, "notes_on_the_results": {"notes": ["By Löwdin's projections, Al1's p orbital along the axis of Vzz holds 0.77 electrons, and the two across it 0.77 each on average; Al2's p orbital along the axis of Vzz holds 0.78 electrons, and the two across it 0.79 each on average. These counts move charge from anions to cations, so they compare only between sites with like neighbours, and to about 0.03 electron. In our tests an imbalance of under 0.2 electron followed the gradient poorly.", "At Co1, Co2, Co3 and Ru, a coarser mesh of k-points may change the gradient by up to a quarter, or by 0.04 × 10²¹ V/m² where it is small.", "Where the asymmetry is near 1, Vzz's sign and axis say little.", "The remaining notes are on the crystal's structure and ground state.", "The magnetic order is undecided, since the lowest states are too close to rank with confidence. DFT often gives a metal weak moments that the real one lacks, so this one's may not be real."]}, "run_times": {"this_property": ["r²SCAN single point with electric field gradients, 2 runs (12 atoms, spin-polarised): 68 s (576 k-points) and 2.3 min (1,344 k-points) on 16 vCPUs (AMD EPYC).", "r²SCAN single point (12 atoms, 576 k-points, spin-polarised): 85 s on 16 vCPUs (AMD EPYC).", "Together these used 78 vCPU-minutes."]}}